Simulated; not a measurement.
{"formula": "Ca3Cu2O5", "space_group": "Immm", "property": "refractive index and optical absorption", "method": {"name": "r²SCAN by independent particles, moved to HSE06's gap, without excitons, local fields, phonons or spin–orbit coupling", "program": "dft", "known_error": "We have no test on magnets, and in our tests on 54 other crystals with direct gaps over 1.2 eV, it missed the refractive index measured below the gap by 3% on average."}, "notes": ["The onsets share the error of HSE06's gap. In our tests on nine magnetic oxides of copper, HSE06's gap was always wider than the measured one, by 1.4 eV on average.", "The remaining notes are on the crystal's structure and ground state.", "r²SCAN can choose the wrong magnetic order, or give one to a crystal that really has none."], "caution": "Some of these results are doubtful; see the notes after them.", "structure": {"cell": {"a": 3.215, "b": 3.803, "c": 19.792}, "sites": [["Ca", "2a", 0, 0, 0], ["Ca", "4i", 0, 0, 0.1879], ["Cu", "4i", 0, 0, 0.4024], ["O", "2c", 0.5, 0.5, 0], ["O", "4i", 0, 0, 0.3046], ["O", "4j", 0.5, 0, 0.0962]], "relaxed_in": "r²SCAN", "starting_structure": "a calculated one, made by putting other elements into a structure from the Materials Project or the Crystallography Open Database and relaxing it with the learned potential PET-OMat"}, "values": {"refractive_index_at_long_wavelengths": 2.23, "electronic_permittivity": 4.98, "refractive_index_at_589_nm": 2.4, "refractive_index_at_589_nm_by_polarisation": {"along a": 1.92, "along b": 2.86, "along c": 2.33}, "birefringence_at_long_wavelengths": 0.667, "birefringence_at_589_nm": 0.937, "abbe_number": 7.9, "onset_of_direct_absorption_at_1_per_μm_eV": 3.49, "onset_above_band_gap_eV": 0.44, "onset_of_direct_absorption_at_10_per_μm_eV": 3.49, "direct_absorption_at_589_nm_per_μm": 0, "efficiency_of_an_ideal_solar_cell_0.5_μm_thick_by_direct_absorption_percent": 1.1}, "ground_state": {"method": "r²SCAN", "program": "dft", "energy_above_hull_meV_per_atom": 4, "magnetic_order": "antiferromagnetic"}, "notes_on_the_results": {"notes": ["Every transition is moved up by 2.19 eV, which makes the least direct gap 3.49 eV, as in HSE06. The band gap in HSE06 is 3.05 eV, and without phonons nothing is absorbed between the two.", "The transition across r²SCAN's least direct gap is weak: its Kane energy 2|p|²/m is 0.91 eV, as a mean over polarisations (0.02 along a, 2.7 along b and 0.00 along c). No transition at that point up to 3.0 eV higher has a mean Kane energy of 1 eV. But absorption is strong just above that gap, so the transition across the least direct gap doesn't describe the edge.", "Up to 10 eV, the mean ε₂, smoothed, has peaks of 16 at 3.6 eV and 4.1 at 6.5 eV.", "Sunlight (AM1.5G) offers 1.6 mA/cm² above the band gap of 3.05 eV, of which a film 500 nm thick on a mirror, with no reflection at its front, absorbs 0.5. With only the radiative loss of a perfect absorber with that gap, a film's efficiency would be 1.1%. That counts only direct absorption. With so indirect a gap a real film also absorbs with a phonon's help, as silicon does, and could be far more efficient. That is as uncertain as the absorption near the edge.", "The shift exceeds the gap that it corrects, so the strength of the absorption near the edge is uncertain. Where that absorption is strong, the index is uncertain too, even at long wavelengths. In a magnet one shift for all transitions is crude, and those within an ion's own shell, which colour many such crystals, are missing.", "The remaining notes are on the crystal's structure and ground state.", "Without a U, the gap in r²SCAN of a compound with moments on an open d shell can be several times too narrow."]}, "run_times": {"this_property": ["HSE06 single point with band energies (20 atoms, 40 k-points, bands at 9 k-points, spin-polarised): 2.6 h on 16 vCPUs (AMD EPYC).", "r²SCAN single point with independent-particle optics, 2 runs (20 atoms, 160 k-points, spin-polarised): 42 s (1 k-point for the optics, 56 empty bands) and 66 min (85 empty bands) on 16 vCPUs (AMD EPYC).", "Together these used 59 vCPU-hours."]}}